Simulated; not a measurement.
{"material": "amorphous Al₄₈Si₄₀Sc₆Ti₆ oxynitride with 30% N", "family": "silicate, aluminate and oxynitride glasses", "design": {"Al": 48, "Mg": 0, "Sr": 0, "La": 0, "Y": 0, "Sc": 6, "Ta": 0, "Ti": 6, "nitrogen": 30}, "nominal_atomic_percent": {"Al": 19.17, "Si": 15.97, "Sc": 2.4, "Ti": 2.4, "O": 42.05, "N": 18.02}, "method": "A learned potential (a NEP fitted to r²SCAN) cooled 16 melts of about 400 atoms from 3678 K at 7 K/ps in LAMMPS. Anions were kept from pairing in the melts, and any percentage of N in the name is of the anions. The densities and neighbours are the potential's, at 300 K, over the 16 that stayed amorphous. The mean coordination counts the anions around a cation, which lie within 2.4 Å of Al, 2.75 Å of Sc, 2.1 Å of Si and 2.55 Å of Ti, or 0.1 Å more for nitrogen. The neighbours are counted in the same way. The rest are means over small cells, which the potential quenched faster. r²SCAN in the DFT code relaxed the atoms without spin, in a cell whose volume the potential had set, and HSE06 was run on the result. A gap lies between a cell's highest filled and lowest empty levels at Γ, so tail and defect states count. The formation energy is from the elements' crystals and O₂ and N₂ molecules, with no correction. The quench is many orders of magnitude faster than any real melt's, and the glass has no hydrogen or pores, so a deposited film may be denser or lighter. This composition may crystallise, unmix or lose nitrogen when it is really melted.", "check_against_measurements": {"summary": "This method's density was compared with 56 measurements on bulk silicate, aluminate and oxynitride glasses, of which 23 were new after the potential's last refit. It was 4% low on average and 11% low at worst, in the only glass with Ta, and a change between two glasses was off by 3.7% (root mean square). Only one glass had Ti, and every one with nitrogen also had Mg, Sr, Sc, Y or La. The number density is the same quantity over the known mean mass, so it has the same errors. No deposited film was compared, and nor was any gap, formation energy or coordination number.", "properties": {"density": {"bar": "met", "least_change_taken_as_resolved": "8%"}, "number density": {"bar": "met", "least_change_taken_as_resolved": "8%"}}}, "density_g_per_cm3": {"mean": 2.912, "standard_error": 0.016}, "atoms_per_nm3": {"mean": 82.987, "standard_error": 0.459}, "mean_coordination": {"mean": 4.3, "standard_error": 0.011}, "formation_energy_ev_per_atom": {"mean": -2.464, "standard_error": 0.008}, "r2scan_gap_ev": {"mean": 2.693, "standard_error": 0.171}, "hse06_gap_ev": {"mean": 3.834, "standard_error": 0.17}, "each_glass_density_g_per_cm3": [3.022, 2.926, 2.902, 2.929, 2.87, 2.804, 2.89, 2.858, 2.964, 2.823, 2.975, 2.992, 2.949, 2.835, 2.985, 2.874], "neighbours": {"Al": {"O": {"number": 3.104, "distance_angstrom": 1.828}, "N": {"number": 1.2, "distance_angstrom": 1.896}}, "Sc": {"O": {"number": 4.359, "distance_angstrom": 2.19}, "N": {"number": 1.333, "distance_angstrom": 2.277}}, "Si": {"O": {"number": 2.223, "distance_angstrom": 1.652}, "N": {"number": 1.786, "distance_angstrom": 1.726}}, "Ti": {"O": {"number": 2.857, "distance_angstrom": 1.984}, "N": {"number": 1.961, "distance_angstrom": 1.986}}}, "small_cells": {"asked": 6, "relaxed": 6, "with_hse06": 6, "whose_relaxation_ended_early": 0, "with_crystalline_order": 0}, "run_times": ["a learned potential's quench at 7 K/ps in LAMMPS, 4 melts to a run, 4 runs (398 to 401 atoms): 3,874 to 4,822 s each on 4 vCPUs (AMD EPYC).", "a learned potential's quench of 6 small cells in LAMMPS (80 atoms): 487 s on 4 vCPUs (AMD EPYC).", "r²SCAN relaxation, 6 runs (78 to 80 atoms): 41 to 81 s each on 16 vCPUs (AMD EPYC, Intel Xeon).", "r²SCAN single point, 6 runs (78 to 80 atoms): 5 to 22 s each on 16 vCPUs (AMD EPYC, Intel Xeon).", "HSE06 single point, 6 runs (78 to 80 atoms): 16 to 35 s each on 16 vCPUs (AMD EPYC, Intel Xeon)."]}